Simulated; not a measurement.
{"material": "amorphous SiO₂/largely crystalline HfO₂ with an oxide layer of 75% Pm and 25% Ce", "family": "dipole layers between amorphous silica and largely crystalline hafnia", "design": {"dopant": "Ce", "codopant": "Pm", "share": 75}, "added_cations_1e14_per_cm2": {"Ce": 1.81, "Pm": 5.44}, "method": "Learned potentials made this structure. NEP89 quenched the two films, and PET-MAD relaxed them, and then, with every mass set to 25 u, melted the middle of the stack at 5000 K, held it at 3200 K for 4.5 ps, cooled it to 1400 K in 9 ps and then to 100 K, and relaxed it. r²SCAN in our DFT code at 500 eV (PAW, Γ point, dipole correction) then relaxed it for up to 12 steps, towards 0.12 eV/Å. Atoms tagged 0 stayed where the potentials put them, and those tagged 2 moved as one body. The undoped stacks' and crystalline oxides' values were calculated beforehand in our DFT code, with the same PAW files. A threshold shift is the vacuum step of a blank, which is the same stack with a layer of HfO₂, less this stack's. The learned potential is poor for open 4f shells, so it melted La in place of Pm, and only the DFT relaxation tells the two apart. There Pm is trivalent, with its 4f electrons held in the core, so their levels are left out of the gap.", "check_against_measurements": "This method missed its check: for six elements, differences between mean shifts were 0.32 V off, where 0.25 was allowed and predicting no change gives 0.44. That supports a large change's direction, and not its size. The other quantities are unchecked. No measured shift was compared for Ce. No measured shift was compared for Pm.", "limits": "There is no silicon channel, gate metal or fixed charge, and the layer was put at the interface by hand. The potentials have no explicit long-range electrostatics. PET-MAD's energies favour large dipoles more than r²SCAN's do, so it probably exaggerates differences between layers. The slab's free faces can set its gap. The melt's height is fixed by an assumed volume for each oxide, which the added thickness mostly repeats.", "note": "This is one small glass. Its step scatters from glass to glass by 0.6 to 1.2 V, depending on the layer, so only the mean of many is a prediction. A state's shares are as our DFT code divides it among the atoms, and another division would give other shares.", "caution": "Some of these results are doubtful; see the notes after them.", "zero_of_the_shifts": "The blank only adds HfO₂ to HfO₂, which should shift nothing, yet its vacuum step lies 0.26 ± 0.05 V from that of the stack with no layer, for an unknown cause. So the zero of these shifts is unsure by about that much, and those from the blank were mostly more negative than the measured ones.", "threshold_shift_of_all_cells_V": {"mean": -0.546, "standard_error": 0.064, "cells": 127, "mean_from_the_stack_with_no_layer": -0.279}, "r2SCAN": {"vacuum_step_hafnia_less_silica_eV": -0.688, "slab_gap_eV": 2.182, "highest_filled_state_shares": {"Si": 0.0, "O": 0.87, "Hf": 0.02, "Pm": 0.01, "Ce": 0.1}, "lowest_empty_state_shares": {"Si": 0.0, "O": 0.05, "Hf": 0.0, "Pm": 0.0, "Ce": 0.94}, "threshold_shift_V": -0.852, "largest_force_left_eV_per_angstrom": 1.067, "dopants": {"Ce": {"effective_coordination_number": 3.52, "oxygen_bond_angstrom": 2.116, "share_of_its_oxygens_on_Si": 0.0, "share_of_its_oxygens_on_Hf": 0.71}, "Pm": {"effective_coordination_number": 4.92, "oxygen_bond_angstrom": 2.318, "share_of_its_oxygens_on_Si": 0.5, "share_of_its_oxygens_on_Hf": 0.46}}, "Si_O_Si_bridges": 42, "oxygens_on_one_Si": 12, "O_O_bonds": 0}, "structure_from_the_learned_potentials": {"cell_angstrom": [10.5, 10.5, 30.0], "elements": "Si O Si O O O O Si Si Si O Si Si O O O O O Si O O O Si Si O O Si O O Si Si O Si O O O O O Si O O Si O O O O O Si Si O O O O Si Si O O O O O O Si Si O O O O Si O Si O O O Hf Hf O Hf Hf O Hf Hf O O O O O O O O O Hf Hf Hf O O O O O O O Hf Hf Hf Hf O O O O Hf O O O Hf O O Hf O O O O O Hf O O O O O Hf O O O O Hf O Hf Hf Hf Hf O O O O O Hf Pm O O Pm O O Pm Ce O O Pm O O Pm O Ce O O O Pm O", "tags": "111110010000110110011101010101100001001110000101001011000001110010111011222111211211211111222111121211121212111112122212112122121112111112111221111111111111111111111", "positions_angstrom": [[6.308, 6.871, 9.772], [1.399, 9.444, 11.385], [1.836, 5.006, 11.853], [6.095, 1.72, 12.733], [7.261, 0.384, 10.064], [4.228, 0.771, 6.183], [3.615, 0.023, 8.538], [10.019, 6.297, 10.257], [8.544, 1.323, 6.299], [1.654, 8.799, 6.803], [7.317, 7.693, 6.28], [6.32, 3.353, 6.335], [8.666, 8.025, 12.318], [7.301, 3.202, 10.103], [10.498, 6.438, 8.724], [6.513, 6.176, 11.19], [8.517, 3.452, 12.432], [3.289, 8.769, 6.634], [4.272, 9.977, 7.153], [6.528, 8.459, 9.786], [10.32, 1.065, 12.441], [9.113, 4.992, 10.386], [1.027, 1.058, 6.014], [5.878, 2.997, 9.393], [3.034, 5.487, 8.2], [4.98, 1.976, 10.265], [7.544, 6.204, 6.923], [9.142, 7.528, 10.821], [8.376, 9.32, 8.163], [4.918, 4.896, 15.535], [8.705, 3.506, 10.826], [3.107, 3.1, 7.309], [0.102, 6.146, 7.144], [7.594, 2.522, 5.75], [7.888, 10.376, 5.883], [9.748, 9.157, 12.744], [9.104, 5.886, 6.616], [1.35, 9.315, 8.345], [4.925, 1.226, 11.723], [9.723, 10.322, 10.15], [0.824, 6.127, 11.206], [2.081, 4.222, 7.844], [1.308, 1.248, 7.62], [0.946, 4.78, 6.837], [2.177, 1.953, 5.236], [9.852, 2.524, 10.236], [8.712, 1.345, 7.943], [6.596, 9.62, 10.849], [7.343, 9.203, 6.883], [6.665, 4.953, 6.342], [3.528, 1.212, 12.491], [1.139, 9.95, 5.756], [3.739, 8.768, 16.65], [3.926, 5.5, 9.55], [8.544, 0.18, 9.067], [5.803, 9.532, 7.275], [6.145, 2.661, 7.814], [0.892, 7.412, 6.495], [7.179, 6.339, 8.502], [8.436, 6.853, 13.364], [1.4, 3.69, 9.182], [0.966, 2.614, 10.313], [2.012, 0.276, 8.731], [4.918, 3.121, 5.498], [3.204, 5.417, 11.017], [10.025, 1.533, 5.654], [1.714, 1.186, 10.057], [10.482, 10.185, 11.636], [5.06, 4.384, 9.432], [3.613, 2.255, 6.009], [4.667, 6.929, 9.521], [7.36, 9.06, 12.16], [2.042, 9.665, 22.915], [9.048, 7.994, 24.045], [0.308, 5.557, 22.437], [0.288, 3.636, 21.396], [9.045, 2.645, 21.806], [8.968, 2.136, 17.134], [9.057, 4.568, 22.942], [3.855, 5.736, 18.552], [5.591, 7.977, 20.34], [7.298, 6.749, 24.173], [7.139, 1.05, 17.81], [7.299, 1.106, 21.66], [5.546, 1.602, 23.619], [3.822, 5.837, 16.353], [9.098, 9.693, 18.962], [5.122, 10.078, 11.355], [4.685, 4.415, 14.009], [2.04, 9.837, 19.235], [3.789, 0.266, 23.452], [7.29, 0.266, 23.464], [5.545, 8.002, 24.039], [3.769, 1.106, 21.613], [7.364, 6.385, 20.415], [7.47, 8.228, 16.7], [2.012, 2.708, 15.815], [3.8, 9.188, 24.755], [5.371, 7.203, 18.498], [9.048, 1.598, 23.635], [0.266, 0.319, 19.726], [1.86, 2.506, 17.806], [3.733, 0.378, 19.703], [3.808, 5.561, 22.435], [0.25, 8.887, 20.694], [2.047, 1.602, 23.617], [9.414, 6.915, 18.351], [2.037, 7.095, 22.238], [0.578, 5.606, 18.292], [3.798, 3.643, 21.414], [7.587, 3.535, 17.703], [5.515, 9.868, 19.145], [2.039, 2.677, 21.822], [5.558, 4.574, 22.932], [9.023, 1.686, 19.847], [0.287, 0.264, 23.462], [5.539, 7.094, 22.233], [3.798, 6.747, 24.176], [10.453, 3.75, 17.605], [0.294, 9.184, 24.764], [9.012, 2.909, 15.292], [7.378, 0.352, 19.74], [7.288, 9.187, 24.764], [0.338, 6.228, 20.406], [2.057, 4.572, 22.934], [0.298, 6.743, 24.182], [7.314, 3.652, 21.406], [7.313, 5.558, 22.435], [0.288, 1.084, 21.644], [3.788, 1.533, 17.93], [5.625, 1.844, 19.904], [5.547, 9.667, 22.903], [5.752, 2.656, 18.01], [3.768, 6.33, 20.494], [2.424, 7.543, 15.849], [9.071, 7.77, 20.247], [5.561, 2.693, 21.84], [2.044, 7.997, 24.044], [2.946, 7.933, 14.012], [2.305, 4.374, 18.548], [0.282, 1.153, 17.796], [9.051, 7.091, 22.237], [9.042, 9.661, 22.918], [2.059, 7.982, 20.319], [7.26, 5.875, 17.797], [7.373, 8.953, 20.621], [4.957, 3.444, 16.313], [8.36, 1.262, 13.66], [0.853, 8.757, 16.07], [6.379, 5.602, 15.566], [0.485, 4.204, 14.929], [5.654, 9.51, 16.793], [1.416, 3.436, 11.647], [2.13, 7.046, 18.485], [4.006, 1.992, 14.587], [1.869, 5.223, 13.418], [0.933, 6.013, 16.335], [6.904, 5.123, 13.139], [3.821, 8.937, 20.723], [9.46, 9.028, 16.705], [8.845, 0.392, 15.875], [5.351, 4.476, 18.768], [5.534, 0.47, 15.409], [3.145, 8.384, 11.941], [1.952, 1.834, 19.847]]}, "structure_after_r2SCAN": {"cell_angstrom": [10.5, 10.5, 30.0], "elements": "Si O Si O O O O Si Si Si O Si Si O O O O O Si O O O Si Si O O Si O O Si Si O Si O O O O O Si O O Si O O O O O Si Si O O O O Si Si O O O O O O Si Si O O O O Si O Si O O O Hf Hf O Hf Hf O Hf Hf O O O O O O O O O Hf Hf Hf O O O O O O O Hf Hf Hf Hf O O O O Hf O O O Hf O O Hf O O O O O Hf O O O O O Hf O O O O Hf O Hf Hf Hf Hf O O O O O Hf Pm O O Pm O O Pm Ce O O Pm O O Pm O Ce O O O Pm O", "tags": "111110010000110110011101010101100001001110000101001011000001110010111011222111211211211111222111121211121212111112122212112122121112111112111221111111111111111111111", "positions_angstrom": [[6.328, 6.922, 9.757], [1.5, 9.438, 11.199], [1.923, 5.098, 11.819], [6.245, 1.469, 12.636], [7.283, 0.425, 10.055], [4.228, 0.771, 6.183], [3.615, 0.023, 8.538], [10.076, 6.377, 10.282], [8.544, 1.323, 6.299], [1.654, 8.799, 6.803], [7.317, 7.693, 6.28], [6.32, 3.353, 6.335], [8.775, 8.2, 12.256], [7.37, 3.31, 10.002], [10.498, 6.438, 8.724], [6.528, 6.278, 11.18], [8.533, 3.346, 12.367], [3.289, 8.769, 6.634], [4.272, 9.977, 7.153], [6.539, 8.507, 9.771], [10.606, 1.222, 12.204], [9.121, 5.12, 10.593], [1.027, 1.058, 6.014], [5.929, 3.064, 9.366], [3.034, 5.487, 8.2], [5.049, 2.041, 10.222], [7.544, 6.204, 6.923], [9.238, 7.67, 10.772], [8.376, 9.32, 8.163], [5.318, 4.564, 15.099], [8.75, 3.552, 10.78], [3.107, 3.1, 7.309], [0.102, 6.146, 7.144], [7.594, 2.522, 5.75], [7.888, 10.376, 5.883], [9.803, 9.409, 12.63], [9.104, 5.886, 6.616], [1.35, 9.315, 8.345], [4.992, 1.258, 11.645], [9.786, 10.393, 10.071], [0.898, 6.216, 11.212], [2.081, 4.222, 7.844], [1.308, 1.248, 7.62], [0.946, 4.78, 6.837], [2.177, 1.953, 5.236], [9.888, 2.639, 10.113], [8.712, 1.345, 7.943], [6.609, 9.671, 10.836], [7.343, 9.203, 6.883], [6.665, 4.953, 6.342], [3.621, 1.366, 12.421], [1.139, 9.95, 5.756], [4.02, 8.107, 15.993], [3.966, 5.526, 9.502], [8.544, 0.18, 9.067], [5.803, 9.532, 7.275], [6.145, 2.661, 7.814], [0.892, 7.412, 6.495], [7.179, 6.339, 8.502], [8.635, 7.066, 13.349], [1.472, 3.708, 9.222], [0.989, 2.629, 10.366], [2.012, 0.276, 8.731], [4.918, 3.121, 5.498], [3.255, 5.481, 10.956], [10.025, 1.533, 5.654], [1.765, 1.231, 10.035], [10.673, 10.284, 11.485], [5.126, 4.457, 9.373], [3.613, 2.255, 6.009], [4.673, 6.985, 9.48], [7.412, 9.156, 12.131], [2.46, 9.3, 22.389], [9.466, 7.629, 23.519], [0.727, 5.192, 21.911], [0.71, 3.266, 20.874], [9.467, 2.273, 21.278], [9.384, 1.771, 16.806], [9.476, 4.203, 22.416], [4.206, 5.433, 18.008], [5.988, 7.627, 19.833], [7.717, 6.384, 23.647], [7.556, 0.779, 17.338], [7.74, 0.733, 21.122], [5.964, 1.237, 23.093], [4.098, 5.359, 15.857], [9.513, 9.327, 18.439], [5.083, 10.097, 11.211], [5.176, 4.294, 13.531], [2.484, 9.485, 18.729], [4.207, -0.099, 22.926], [7.708, -0.099, 22.938], [5.964, 7.637, 23.512], [4.199, 0.759, 21.108], [7.756, 6.026, 19.876], [7.896, 7.816, 16.362], [2.474, 2.354, 15.413], [4.219, 8.823, 24.229], [5.752, 6.877, 17.966], [9.467, 1.233, 23.109], [0.684, -0.074, 19.202], [2.282, 2.166, 17.395], [4.176, 0.044, 19.204], [4.227, 5.196, 21.909], [0.667, 8.523, 20.177], [2.466, 1.237, 23.091], [9.776, 6.5, 17.875], [2.455, 6.73, 21.712], [0.959, 5.235, 17.838], [4.22, 3.289, 20.9], [8.025, 3.266, 17.323], [5.925, 9.499, 18.598], [2.464, 2.321, 21.32], [5.977, 4.21, 22.406], [9.449, 1.341, 19.274], [0.706, -0.101, 22.936], [5.957, 6.729, 21.707], [4.216, 6.382, 23.65], [10.909, 3.342, 17.186], [0.712, 8.819, 24.238], [9.414, 2.597, 14.964], [7.788, -0.031, 19.202], [7.706, 8.822, 24.238], [0.71, 5.862, 19.921], [2.476, 4.207, 22.408], [0.717, 6.378, 23.656], [7.733, 3.288, 20.882], [7.732, 5.193, 21.909], [0.682, 0.713, 21.116], [4.218, 1.201, 17.412], [6.017, 1.479, 19.414], [5.966, 9.302, 22.377], [6.201, 2.368, 17.572], [4.199, 6.009, 19.976], [2.672, 6.996, 15.003], [9.486, 7.414, 19.726], [5.978, 2.337, 21.338], [2.463, 7.632, 23.518], [3.402, 7.662, 13.297], [2.716, 4.033, 18.109], [0.739, 0.776, 17.308], [9.47, 6.726, 21.711], [9.46, 9.296, 22.392], [2.489, 7.646, 19.824], [7.646, 5.534, 17.458], [7.777, 8.588, 20.106], [5.49, 3.078, 15.781], [8.556, 1.116, 13.428], [1.144, 8.258, 15.21], [6.709, 5.387, 15.306], [0.884, 3.7, 14.636], [5.918, 8.825, 16.278], [1.427, 3.537, 11.671], [2.478, 6.682, 18.044], [4.424, 1.523, 14.482], [2.058, 5.213, 13.397], [1.227, 5.59, 15.894], [7.255, 5.221, 12.983], [4.25, 8.619, 20.236], [9.833, 8.643, 16.106], [9.204, 0.058, 15.452], [5.716, 4.178, 18.253], [5.837, -0.138, 15.008], [3.351, 8.344, 11.326], [2.398, 1.456, 19.371]]}, "notes_on_the_results": {"known_limit": "Where our DFT code holds a lanthanide's 4f shell in the core, it uses pslibrary's PAW files with an added f projector. That projector was set by agreement with VASP, so a repeat in VASP isn't wholly independent. "}, "run_times": ["melt and quench of 2 cells with the learned potential PET-MAD, 64 runs (165 atoms): 2,588 to 6,067 s each on 4 vCPUs (AMD EPYC, Intel Xeon).", "r²SCAN relaxation in our DFT code, 128 runs (165 atoms): 529 to 2,604 s each on 16 vCPUs (AMD EPYC, Intel Xeon).", "HSE06 single point in our DFT code, 4 runs (165 atoms): 817 to 1,322 s each on 16 vCPUs (AMD EPYC, Intel Xeon)."]}